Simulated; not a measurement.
{"formula": "Cu2CdSiTe4", "space_group": "I-42m", "property": "point defect", "of": {"defect": "interstitial H"}, "method": {"name": "HSE06 supercell at one k-point, with the atoms held where r²SCAN+rVV10 left them after a search in PBEsol, and corrected for its size", "program": "VASP 6.6.1, with our DFT code for the band gap and the permittivities, and pydefect 0.10.1 for the correction", "known_error": "Hydrogen's levels were 0.09 eV from measured ones on average in eight semiconductors."}, "notes": ["Charges from +1 to −1 were calculated, in a supercell of 48 atoms whose images lie 11.3 Å apart. There, at one mean-value k-point, away from Γ, VASP relaxed eleven defect structures with PBEsol, and then, with r²SCAN+rVV10, the best at each charge that the defect held. A relaxation stops, often at its first step in the second functional, once it is predicted to gain under 4 meV more in the first or 8 meV in the second, and that gain is counted. One that runs out of steps may have up to 50 meV left. The size correction (after Kumagai and Oba) uses a static permittivity of 12.4 to 12.6 by axis.", "Only its likeliest places were calculated, so a lower one may have been missed. Only the nearest neighbours are listed, so longer bonds may be left out.", "The remaining notes are on the crystal's structure and ground state.", "r²SCAN+rVV10 puts Cu's and Ag's filled d levels too high, so such a compound's gap is typically 0.6 to 1.1 eV too narrow, and can close.", "With spin–orbit coupling a gap in r²SCAN+rVV10 is usually too narrow, so it needn't be nearer the real one than the gap without."], "structure": {"cell": {"a": 6.116, "c": 11.785}, "sites": [["Cu", "4d", 0, 0.5, 0.25], ["Cd", "2a", 0, 0, 0], ["Si", "2b", 0, 0, 0.5], ["Te", "8i", 0.2299, 0.2299, 0.3652]], "relaxed_in": "r²SCAN+rVV10", "starting_structure": "a calculated one from the Materials Project"}, "values": {"host_band_gap_eV": 1.29, "stable_charges": [1, -1], "transition_levels": [{"charges": "+1/-1", "above_valence_band_eV": 0.45, "below_conduction_band_eV": 0.85}]}, "ground_state": {"method": "r²SCAN+rVV10", "program": "our DFT code", "energy_above_hull_meV_per_atom": 8, "magnetic_order": "none"}, "notes_on_the_results": {"notes": ["VASP then ran HSE06 on three of the defect's structures and on the perfect cell, with the atoms held. Those are the states that were stable in r²SCAN or might become so, and the hybrid hasn't tested any other charge. The valence-band top is the perfect cell's highest level, moved by r²SCAN's step from its k-point to the true top, and the gap of 1.3 eV is HSE06's by our DFT code. These values leave out spin–orbit coupling, which narrows the ground state's gap by 0.17 eV.", "As the Fermi level rises through the gap, the defect's charge goes from +1 to −1. (+1/−1) lies 0.45 eV above the valence-band top and 0.85 eV below the conduction-band bottom. It takes more than one electron at once (negative U), and there the charge 0 lies 0.41 eV higher by a hydrogen-like estimate.", "Counting from the valence-band top, the study from r²SCAN+rVV10's energies, in the same gap, has (+1/−1) at 0.41 eV.", "At a charge of +1, it has 1 Cu at 1.72 Å and 1 Te at 1.76 Å. At a charge of −1, it has 1 Si at 1.47 Å, and one Si atom has moved 0.8 Å towards it."]}, "run_times": {"this_property": ["Our DFT code, r²SCAN single point, 2 runs (8 atoms): 11 s (75 k-points) and 17 s (200 k-points) on 4 vCPUs (Intel Xeon).", "Our DFT code, r²SCAN single point with band energies, 3 runs (8 atoms, 5×5×5 k-mesh): from 7 s (bands at 4 k-points) to 17 s (bands at 70 k-points) on 4 vCPUs (AMD EPYC), summing to 32 s.", "Our DFT code, HSE06 single point with band energies (8 atoms, 75 k-points, bands at 3 k-points): 75 s on 16 vCPUs (Intel Xeon).", "Our DFT code, r²SCAN DFPT Γ-point phonons, permittivity and Born charges with their ground state (8 atoms, 200 k-points, further k-points of its own for the field's response): 4.3 min on 4 vCPUs (Intel Xeon 6975P-C).", "pydefect, finite-size charge corrections, 13 runs: 2 to 3 s each on 4 vCPUs, summing to 28 s.", "Its runs, timed or not, include those on the perfect crystal, and the semilocal search for the defect's structures."]}}